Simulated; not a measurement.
{"material": "amorphous Ca₅₀Si₅₀ oxide", "family": "silicate glasses and oxynitrides", "design": {"base": "Si", "second": "Ca", "second_percent": 50, "third": null, "third_percent": 0, "fourth": null, "fourth_percent": 0, "nitrogen": 0}, "nominal_atomic_percent": {"Ca": 20.0, "O": 60.0, "Si": 20.0}, "method": "One cell of this glass, which learned potentials quenched from the melt and DFT then relaxed. One cell's values scatter about the glass's. Springs kept the hot anions from pairing. So fast a quench leaves more disorder than a real glass has, and the composition may really crystallise or unmix. VASP then calculated the cells in r²SCAN+rVV10 at one k-point, without spin. A cell counts as relaxed if no force is over 0.15 eV/Å. A learned potential proposes how the ions follow a strain or a field, and directions in which it slides are pinned. That can leave one cell's modulus a fifth too high. The moduli are Voigt's averages, an upper bound. Neighbours are counted within 1.32 times the cation's usual distance to its three nearest anions, and their means are over the cations. The mean bond length averages each kind of bond's median. The formation energy is from the elements' crystals and molecules, whose runs had their own cutoff and k-meshes, with no correction. The electrons' responses are plain r²SCAN's. The spectrum is of independent electrons on a finer mesh, with the empty bands raised by HSE06's shift. Tauc's line is fitted where α is 30,000 to 200,000 per cm, and no gap is given where it ends well below the cells' lowest transitions. The index is at 633 nm, from ε∞ in a finite field, with that spectrum's dispersion.", "check_against_measurements": {"summary": "Against measurements on dense films and bulk glasses of oxides and oxynitrides, this method's mean error, and its root-mean-square error in a change, were: density 1% low and 5% (45 cases); Young's modulus 18% low and 21% (29 cases); index 1% high and 3% (34 cases); dielectric constant κ 3% low and 37% (76 cases); Tauc gap 13% low and 23% (31 cases, and 1 with no value). Over amorphous materials of all sorts, they were 1% high and 2% for 50 bond lengths, and 1% high and 13% for 53 coordination numbers. No formation energy or thermal conductivity was compared.", "properties": {"density": {"bar": "met", "least_change_taken_as_resolved": "12%"}, "Young's modulus": {"bar": "missed, with an error in a change of 21% (23% among films), against a bar of 11% and 64% for predicting no change", "least_change_taken_as_resolved": "26%"}, "refractive index": {"bar": "missed, with an error in a change of 4.1% among films, against a bar of 3.5% and 19% for predicting no change", "least_change_taken_as_resolved": "7%"}, "dielectric constant κ": {"bar": "missed, with an error in a change of 37% (45% among films), against a bar of 15% and 90% for predicting no change", "least_change_taken_as_resolved": "57%"}, "Tauc gap": {"bar": "missed, with an error in a change of 23%, against a bar of 9% and 39% for predicting no change", "least_change_taken_as_resolved": "26%"}, "mean bond length": {"bar": "missed, with an error in a change of 2.7% among films, against a bar of 2% and 22% for predicting no change", "least_change_taken_as_resolved": "4%"}, "mean coordination number": {"bar": "missed, with an error in a change of 13% (15% among films), against a bar of 10% and 69% for predicting no change", "least_change_taken_as_resolved": "17%"}}}, "atoms_in_the_cell": {"Ca": 20, "O": 60, "Si": 20}, "density_g_per_cm3": 2.736, "youngs_modulus_gpa": 61.031, "mean_coordination": 4.95, "mean_bond_length_angstrom": 2.057, "formation_energy_ev_per_atom": -3.209, "static_dielectric_constant": 8.695, "refractive_index": 1.626, "tauc_gap_ev": 6.233, "bulk_modulus_gpa": 51.536, "shear_modulus_gpa": 23.426, "electronic_dielectric_constant": 2.6, "hse06_gap_between_levels_at_gamma_ev": 5.382, "failures": [], "structure_from_the_learned_potential": {"cubic_cell_side_angstrom": 11.252, "positions_angstrom": {"Ca": [[9.037, 10.928, 5.426], [1.109, 4.646, 2.248], [0.515, 11.196, 8.015], [8.502, 4.841, 6.874], [8.972, 5.577, 3.093], [9.759, 10.363, 0.649], [6.554, 9.362, 0.107], [0.136, 8.289, 9.6], [4.654, 1.69, 0.621], [3.902, 4.585, 8.861], [3.195, 7.651, 6.824], [5.153, 6.93, 3.5], [11.027, 2.548, 4.488], [8.812, 6.266, 10.811], [6.473, 9.01, 6.49], [6.73, 0.262, 2.789], [3.329, 7.511, 0.611], [3.559, 1.851, 4.054], [7.675, 1.454, 10.593], [5.624, 2.559, 6.794]], "O": [[5.049, 6.874, 8.212], [3.569, 4.03, 6.712], [1.493, 7.027, 8.188], [3.186, 5.817, 2.234], [8.088, 4.896, 1.138], [7.189, 9.712, 4.451], [2.979, 11.251, 8.344], [6.259, 2.097, 4.719], [7.216, 2.806, 2.486], [6.327, 0.271, 0.573], [1.481, 1.966, 8.845], [10.2, 9.636, 8.158], [4.698, 8.539, 10.325], [2.78, 0.838, 10.801], [4.245, 4.531, 4.199], [5.09, 6.893, 5.731], [3.515, 3.128, 2.024], [4.056, 0.952, 6.109], [1.927, 10.48, 6.211], [1.255, 4.542, 8.987], [4.42, 5.951, 10.525], [8.288, 10.17, 10.089], [11.185, 5.425, 6.732], [7.29, 7.282, 3.088], [5.629, 4.869, 2.074], [9.495, 1.382, 0.568], [7.847, 10.519, 7.378], [1.21, 7.382, 0.205], [2.544, 10.055, 1.15], [0.808, 10.366, 10.294], [9.354, 8.348, 4.106], [1.924, 3.505, 4.588], [0.282, 2.96, 10.969], [8.094, 9.658, 2.042], [6.901, 7.163, 10.214], [4.198, 2.326, 9.191], [2.214, 5.936, 5.415], [8.377, 3.969, 4.686], [4.324, 9.579, 6.778], [10.631, 5.991, 1.55], [9.448, 0.774, 8.88], [11.227, 10.054, 4.515], [6.311, 3.165, 0.059], [10.011, 8.166, 0.225], [4.499, 8.766, 2.292], [11.02, 2.883, 2.269], [4.302, 0.217, 2.637], [2.557, 9.785, 3.783], [1.434, 0.947, 4.205], [6.176, 4.697, 7.246], [0.38, 7.591, 5.125], [10.379, 3.133, 8.52], [0.185, 8.369, 2.483], [8.055, 2.603, 7.479], [10.36, 6.164, 9.103], [11.073, 5.191, 4.152], [8.702, 1.368, 4.062], [7.449, 6.92, 6.853], [0.64, 0.657, 1.115], [10.369, 1.334, 6.542]], "Si": [[5.333, 7.122, 9.873], [10.906, 2.005, 0.958], [8.871, 10.435, 8.619], [9.48, 1.963, 7.744], [4.096, 4.521, 2.522], [0.434, 5.824, 8.277], [6.831, 3.952, 1.348], [3.556, 10.052, 2.479], [5.984, 6.258, 6.942], [0.562, 5.972, 5.31], [0.494, 3.16, 9.388], [3.473, 10.912, 6.794], [10.942, 8.525, 4.006], [2.969, 1.342, 9.249], [1.675, 11.044, 0.2], [2.992, 4.457, 5.302], [11.158, 7.433, 1.118], [7.901, 8.731, 3.357], [1.5, 10.697, 4.617], [7.657, 2.63, 4.097]]}}, "structure_relaxed_by_dft": {"cubic_cell_side_angstrom": 11.214, "positions_angstrom": {"Ca": [[9.009, 10.868, 5.374], [1.096, 4.63, 2.191], [0.509, 11.134, 7.98], [8.509, 4.823, 6.874], [8.951, 5.468, 3.045], [9.677, 10.34, 0.612], [6.493, 9.34, 0.114], [0.147, 8.253, 9.56], [4.63, 1.692, 0.618], [3.989, 4.538, 8.861], [3.194, 7.613, 6.796], [5.178, 6.917, 3.489], [11.054, 2.524, 4.485], [8.767, 6.259, 10.738], [6.458, 8.958, 6.472], [6.694, 0.256, 2.765], [3.3, 7.505, 0.617], [3.625, 1.872, 4.069], [7.606, 1.456, 10.48], [5.65, 2.526, 6.816]], "O": [[5.037, 6.877, 8.185], [3.597, 4.056, 6.701], [1.49, 7.006, 8.14], [3.151, 5.828, 2.225], [8.055, 4.885, 1.08], [7.06, 9.676, 4.412], [2.978, 11.17, 8.359], [6.184, 2.108, 4.695], [7.161, 2.826, 2.466], [6.306, 0.292, 0.551], [1.48, 1.941, 8.816], [10.16, 9.568, 8.118], [4.635, 8.545, 10.282], [2.75, 0.834, 10.803], [4.252, 4.541, 4.169], [5.092, 6.824, 5.718], [3.493, 3.136, 2.0], [4.06, 0.955, 6.141], [1.948, 10.441, 6.209], [1.27, 4.524, 8.976], [4.391, 5.952, 10.499], [8.214, 10.133, 10.029], [11.174, 5.354, 6.699], [7.332, 7.223, 3.108], [5.6, 4.89, 2.022], [9.418, 1.407, 0.524], [7.82, 10.5, 7.318], [1.196, 7.357, 0.207], [2.508, 10.006, 1.178], [0.787, 10.328, 10.26], [9.298, 8.5, 4.175], [1.941, 3.509, 4.582], [0.298, 2.951, 10.951], [8.04, 9.622, 2.024], [6.855, 7.181, 10.2], [4.206, 2.276, 9.19], [2.218, 5.944, 5.378], [8.319, 3.946, 4.693], [4.338, 9.528, 6.774], [10.573, 5.952, 1.51], [9.447, 0.742, 8.841], [0.031, 10.051, 4.504], [6.262, 3.163, 0.017], [9.959, 8.145, 0.204], [4.543, 8.753, 2.246], [10.94, 2.883, 2.276], [4.295, 0.234, 2.615], [2.612, 9.72, 3.798], [1.521, 0.952, 4.177], [6.175, 4.669, 7.346], [0.332, 7.559, 5.13], [10.346, 3.114, 8.497], [0.132, 8.322, 2.491], [8.021, 2.569, 7.471], [10.322, 6.123, 9.05], [11.042, 5.162, 4.112], [8.622, 1.341, 4.028], [7.452, 6.871, 6.834], [0.583, 0.641, 1.129], [10.341, 1.321, 6.498]], "Si": [[5.29, 7.133, 9.84], [10.83, 2.005, 0.958], [8.834, 10.379, 8.569], [9.459, 1.938, 7.713], [4.075, 4.535, 2.497], [0.446, 5.789, 8.238], [6.79, 3.954, 1.304], [3.569, 10.017, 2.471], [5.98, 6.215, 6.95], [0.563, 5.942, 5.279], [0.501, 3.143, 9.364], [3.484, 10.861, 6.807], [10.894, 8.529, 4.02], [2.957, 1.309, 9.245], [1.638, 10.997, 0.225], [3.01, 4.468, 5.288], [11.095, 7.406, 1.109], [7.855, 8.714, 3.355], [1.557, 10.666, 4.608], [7.596, 2.62, 4.08]]}}, "run_times": ["melt and quench on the learned potential PET-MAD-S 1.6, 6 runs (100 atoms): 4,284 to 7,601 s each on 4 vCPUs (AMD EPYC, Intel Xeon).", "r²SCAN+rVV10 relaxation in VASP, 6 runs (100 atoms): 386 to 1,084 s each on 16 vCPUs (AMD EPYC, Intel Xeon).", "r²SCAN response to a field in VASP, 4 runs (100 atoms): 940 to 2,297 s each on 16 vCPUs (AMD EPYC, Intel Xeon).", "r²SCAN+rVV10 force constants in VASP, 4 runs (100 atoms): 499 to 1,068 s each on 16 vCPUs (AMD EPYC, Intel Xeon).", "r²SCAN+rVV10 elastic constants in VASP, 6 runs (100 atoms): 780 to 1,297 s each on 16 vCPUs (AMD EPYC, Intel Xeon).", "HSE06 levels in VASP, 4 runs (100 atoms): 160 to 328 s each on 16 vCPUs (AMD EPYC, Intel Xeon).", "r²SCAN optical spectrum in VASP, 4 runs (100 atoms): 559 to 832 s each on 16 vCPUs (AMD EPYC, Intel Xeon)."]}